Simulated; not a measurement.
{"material": "amorphous SiO₂/largely crystalline HfO₂ with an oxide layer of 50% Mg and 50% Ti", "family": "dipole layers between amorphous silica and largely crystalline hafnia", "design": {"dopant": "Mg", "codopant": "Ti", "share": 50}, "added_cations_1e14_per_cm2": {"Mg": 3.63, "Ti": 3.63}, "method": "Learned potentials made this structure. NEP89 quenched the two films, and PET-MAD relaxed them, and then, with every mass set to 25 u, melted the middle of the stack at 5000 K, held it at 3200 K for 4.5 ps, cooled it to 1400 K in 9 ps and then to 100 K, and relaxed it. r²SCAN at 500 eV (PAW, Γ point, dipole correction) then relaxed it for up to 12 steps, towards 0.12 eV/Å. Atoms tagged 0 stayed where the potentials put them, and those tagged 2 moved as one body. The undoped stacks' and crystalline oxides' values were calculated beforehand in the DFT code, with the same PAW files. A threshold shift is the vacuum step of a blank, which is the same stack with a layer of HfO₂, less this stack's.", "check_against_measurements": "This method missed its check: for six elements, differences between mean shifts were 0.32 V off, where 0.25 was allowed and predicting no change gives 0.44. That supports a large change's direction, and not its size. The other quantities are unchecked. Measured with Ti alone, in other stacks: about +0.25 V for 1 nm of its oxide (Maeng et al., Applied Physics Letters 96, 082905, 2010).", "limits": "There is no silicon channel, gate metal or fixed charge, and the layer was put at the interface by hand. The potentials have no explicit long-range electrostatics. PET-MAD's energies favour large dipoles more than r²SCAN's do, so it probably exaggerates differences between layers. The slab's free faces can set its gap. The melt's height is fixed by an assumed volume for each oxide, which the added thickness mostly repeats.", "note": "This is one small glass. Its step scatters from glass to glass by 0.6 to 1.2 V, depending on the layer, so only the mean of many is a prediction. A state's shares are as the DFT code divides it among the atoms, and another division would give other shares.", "zero_of_the_shifts": "The blank only adds HfO₂ to HfO₂, which should shift nothing, yet its vacuum step lies 0.26 ± 0.05 V from that of the stack with no layer, for an unknown cause. So the zero of these shifts is unsure by about that much, and those from the blank were mostly more negative than the measured ones. This layer's mean shift is negative from the blank and positive from the stack with no layer, so the calculation doesn't show which way it moves a threshold.", "threshold_shift_of_all_cells_V": {"mean": -0.203, "standard_error": 0.084, "cells": 128, "mean_from_the_stack_with_no_layer": 0.062}, "r2SCAN": {"vacuum_step_hafnia_less_silica_eV": -0.374, "slab_gap_eV": 2.878, "highest_filled_state_shares": {"O": 0.95, "Si": 0.0, "Hf": 0.05, "Mg": 0.0, "Ti": 0.0}, "lowest_empty_state_shares": {"O": 0.21, "Si": 0.01, "Hf": 0.0, "Mg": 0.01, "Ti": 0.77}, "threshold_shift_V": -1.466, "largest_force_left_eV_per_angstrom": 0.077, "dopants": {"Mg": {"effective_coordination_number": 3.91, "oxygen_bond_angstrom": 1.998, "share_of_its_oxygens_on_Si": 0.29, "share_of_its_oxygens_on_Hf": 0.57}, "Ti": {"effective_coordination_number": 4.16, "oxygen_bond_angstrom": 1.842, "share_of_its_oxygens_on_Si": 0.59, "share_of_its_oxygens_on_Hf": 0.35}}, "Si_O_Si_bridges": 40, "oxygens_on_one_Si": 16, "O_O_bonds": 0}, "structure_from_the_learned_potentials": {"cell_angstrom": [10.5, 10.5, 29.0], "elements": "O Si O Si O O Si Si O Si O Si O O O O Si O O O O Si Si O O O Si O O O O O Si O O O O Si O O O O Si O O Si Si Si O O O Si O O Si O O O O O O Si Si O O O O O Si Si Si Si O Hf O O Hf O O O Hf Hf O O O Hf O Hf O Hf O O Hf O O O O Hf O O O O O Hf Hf O O Hf Hf O O Hf Hf O Hf O O Hf O O O O O O O O Hf O Hf O Hf O O O O O O Hf O O O Hf Hf Hf O Mg O O O O Ti Mg Mg O Mg O Ti Ti O O O O O Ti", "tags": "00111000011111000101011110011001010101110110101111110011011000000000001111222222211212111121222212111111212122222222212111122221112212121111211111111111111111111111", "positions_angstrom": [[10.264, 2.8, 5.618], [2.263, 7.018, 7.163], [3.962, 7.556, 10.927], [8.032, 1.689, 14.044], [5.849, 9.502, 10.935], [3.798, 2.827, 8.408], [10.419, 5.594, 7.658], [8.931, 3.667, 6.127], [3.517, 6.931, 6.16], [4.772, 8.646, 11.796], [4.228, 0.925, 10.165], [3.689, 2.437, 9.984], [7.616, 3.883, 11.144], [3.682, 9.651, 12.416], [2.628, 7.058, 8.743], [5.298, 7.05, 7.983], [6.586, 6.3, 8.576], [9.252, 0.718, 14.493], [7.691, 7.498, 8.641], [8.907, 6.383, 10.725], [1.378, 5.684, 6.979], [9.793, 9.708, 14.933], [5.368, 7.852, 14.65], [9.183, 2.301, 10.041], [0.332, 0.473, 10.909], [4.754, 1.205, 6.466], [3.985, 2.627, 6.803], [5.522, 7.979, 13.053], [1.742, 0.986, 12.87], [5.816, 10.239, 8.437], [1.142, 0.468, 6.248], [5.913, 6.405, 15.138], [9.658, 3.0, 8.688], [6.69, 1.279, 14.868], [2.437, 2.69, 6.255], [0.379, 3.054, 12.196], [10.167, 6.987, 8.435], [7.572, 5.492, 11.24], [4.507, 3.428, 11.015], [8.43, 3.257, 14.289], [7.506, 3.908, 5.341], [1.481, 8.471, 10.738], [5.702, 0.277, 9.945], [3.308, 9.922, 7.558], [7.918, 1.548, 12.411], [5.055, 7.336, 6.396], [0.477, 9.586, 10.11], [9.054, 7.468, 9.498], [6.419, 5.864, 10.136], [6.748, 1.478, 10.158], [9.492, 8.911, 10.055], [4.523, 3.452, 12.658], [1.452, 8.335, 6.654], [1.031, 9.946, 8.655], [2.483, 7.254, 10.333], [2.162, 2.438, 10.554], [5.306, 8.948, 6.172], [1.896, 5.869, 10.966], [5.718, 4.104, 13.476], [5.923, 6.235, 5.531], [10.247, 4.506, 8.84], [1.723, 9.815, 7.233], [6.281, 4.722, 6.102], [6.855, 5.044, 7.591], [4.933, 3.802, 6.174], [8.547, 2.899, 7.51], [9.44, 5.187, 6.437], [0.447, 2.175, 8.103], [0.943, 2.064, 6.534], [4.836, 10.209, 7.131], [1.101, 1.712, 11.586], [7.86, 2.301, 10.993], [0.872, 7.832, 19.414], [9.615, 6.92, 19.653], [0.65, 6.448, 23.596], [0.645, 8.89, 23.658], [9.4, 2.502, 23.235], [2.396, 6.497, 21.637], [4.146, 6.447, 23.594], [2.397, 1.25, 21.653], [2.396, 7.743, 23.226], [0.027, 3.877, 18.436], [5.793, 1.994, 17.719], [9.396, 9.222, 21.844], [0.42, 5.387, 13.411], [5.899, 2.502, 23.235], [4.111, 10.165, 20.011], [5.676, 0.906, 19.482], [5.97, 10.058, 17.844], [2.295, 9.131, 19.433], [5.894, 6.501, 21.636], [3.79, 2.04, 16.196], [0.649, 5.084, 22.119], [2.397, 3.968, 21.838], [7.648, 8.89, 23.659], [0.648, 3.646, 23.654], [6.574, 6.889, 17.608], [9.397, 7.746, 23.228], [10.315, 1.496, 17.609], [3.36, 7.76, 17.857], [7.834, 5.568, 20.028], [0.348, 2.612, 19.984], [8.521, 8.449, 18.981], [9.603, 1.165, 19.497], [4.147, 10.336, 22.135], [2.32, 10.151, 17.691], [9.4, 6.498, 21.64], [7.319, 4.881, 18.277], [7.648, 10.338, 22.138], [5.899, 3.972, 21.84], [7.648, 1.204, 23.612], [2.398, 2.499, 23.236], [0.647, 10.336, 22.136], [9.401, 3.968, 21.836], [7.651, 5.084, 22.117], [0.651, 1.202, 23.612], [4.145, 8.888, 23.656], [5.367, 0.621, 16.142], [4.148, 1.202, 23.611], [2.086, 2.904, 18.07], [5.238, 4.898, 18.458], [3.618, 4.799, 16.46], [9.254, 5.896, 17.848], [5.898, 9.226, 21.848], [7.651, 3.647, 23.65], [5.898, 1.254, 21.653], [5.896, 7.744, 23.226], [0.83, 10.048, 15.546], [7.407, 8.691, 17.412], [0.958, 7.302, 16.103], [4.147, 5.084, 22.119], [2.396, 9.222, 21.844], [7.654, 0.528, 19.907], [9.398, 1.248, 21.654], [0.403, 5.212, 19.857], [7.646, 6.449, 23.59], [8.61, 3.292, 18.62], [1.514, 1.33, 16.641], [0.712, 10.429, 19.988], [4.214, 2.424, 19.678], [4.147, 3.645, 23.652], [4.163, 3.261, 17.839], [2.37, 8.667, 16.213], [4.655, 6.387, 17.015], [3.838, 7.605, 15.252], [9.307, 6.88, 13.264], [1.393, 2.486, 15.067], [0.238, 4.43, 16.345], [6.937, 4.353, 16.26], [7.593, 5.931, 12.774], [1.465, 4.65, 12.241], [2.974, 3.598, 15.096], [10.354, 3.527, 14.479], [3.559, 10.258, 15.202], [2.277, 2.376, 20.074], [9.81, 8.649, 13.748], [10.114, 6.097, 16.194], [3.3, 0.485, 13.512], [3.079, 4.17, 13.145], [4.36, 1.915, 13.208], [6.028, 9.059, 15.51], [8.863, 9.176, 16.178], [8.764, 6.012, 15.006], [7.118, 4.88, 14.608]]}, "structure_after_r2SCAN": {"cell_angstrom": [10.5, 10.5, 29.0], "elements": "O Si O Si O O Si Si O Si O Si O O O O Si O O O O Si Si O O O Si O O O O O Si O O O O Si O O O O Si O O Si Si Si O O O Si O O Si O O O O O O Si Si O O O O O Si Si Si Si O Hf O O Hf O O O Hf Hf O O O Hf O Hf O Hf O O Hf O O O O Hf O O O O O Hf Hf O O Hf Hf O O Hf Hf O Hf O O Hf O O O O O O O O Hf O Hf O Hf O O O O O O Hf O O O Hf Hf Hf O Mg O O O O Ti Mg Mg O Mg O Ti Ti O O O O O Ti", "tags": "00111000011111000101011110011001010101110110101111110011011000000000001111222222211212111121222212111111212122222222212111122221112212121111211111111111111111111111", "positions_angstrom": [[10.264, 2.8, 5.618], [2.263, 7.018, 7.163], [3.965, 7.57, 10.921], [8.064, 1.715, 14.028], [5.851, 9.515, 10.923], [3.798, 2.827, 8.408], [10.419, 5.594, 7.658], [8.931, 3.667, 6.127], [3.517, 6.931, 6.16], [4.764, 8.676, 11.784], [4.234, 0.928, 10.151], [3.692, 2.438, 9.98], [7.63, 3.889, 11.139], [3.671, 9.685, 12.392], [2.628, 7.058, 8.743], [5.298, 7.05, 7.983], [6.586, 6.3, 8.576], [9.293, 0.758, 14.477], [7.691, 7.498, 8.641], [8.912, 6.366, 10.698], [1.378, 5.684, 6.979], [9.847, 9.748, 14.9], [5.389, 7.89, 14.619], [9.19, 2.298, 10.035], [0.331, 0.473, 10.903], [4.754, 1.205, 6.466], [3.985, 2.627, 6.803], [5.536, 8.014, 13.024], [1.715, 1.011, 12.878], [5.816, 10.239, 8.437], [1.142, 0.468, 6.248], [5.941, 6.443, 15.094], [9.658, 3.0, 8.688], [6.712, 1.3, 14.822], [2.437, 2.69, 6.255], [0.382, 3.079, 12.153], [10.167, 6.987, 8.435], [7.574, 5.496, 11.229], [4.507, 3.446, 10.988], [8.442, 3.286, 14.271], [7.506, 3.908, 5.341], [1.482, 8.471, 10.736], [5.709, 0.289, 9.941], [3.308, 9.922, 7.558], [7.947, 1.556, 12.399], [5.055, 7.336, 6.396], [0.477, 9.585, 10.111], [9.055, 7.467, 9.493], [6.415, 5.857, 10.13], [6.755, 1.489, 10.151], [9.493, 8.91, 10.05], [4.521, 3.469, 12.631], [1.452, 8.335, 6.654], [1.031, 9.946, 8.655], [2.488, 7.257, 10.334], [2.166, 2.416, 10.538], [5.306, 8.948, 6.172], [1.904, 5.871, 10.952], [5.721, 4.121, 13.441], [5.923, 6.235, 5.531], [10.247, 4.506, 8.84], [1.723, 9.815, 7.233], [6.281, 4.722, 6.102], [6.855, 5.044, 7.591], [4.933, 3.802, 6.174], [8.547, 2.899, 7.51], [9.44, 5.187, 6.437], [0.447, 2.175, 8.103], [0.943, 2.064, 6.534], [4.836, 10.209, 7.131], [1.096, 1.721, 11.576], [7.87, 2.308, 10.988], [0.922, 7.949, 19.338], [9.681, 7.028, 19.603], [0.722, 6.585, 23.549], [0.717, 9.027, 23.611], [9.472, 2.639, 23.188], [2.468, 6.634, 21.59], [4.218, 6.584, 23.548], [2.469, 1.386, 21.606], [2.468, 7.88, 23.18], [0.105, 3.97, 18.397], [5.847, 2.056, 17.657], [9.469, 9.359, 21.797], [0.429, 5.412, 13.403], [5.971, 2.639, 23.188], [4.184, 10.268, 19.962], [5.744, 0.995, 19.438], [6.031, 10.126, 17.811], [2.352, 9.237, 19.41], [5.966, 6.638, 21.59], [3.83, 2.092, 16.143], [0.721, 5.221, 22.072], [2.469, 4.104, 21.791], [7.72, 9.027, 23.612], [0.72, 3.783, 23.607], [6.636, 6.952, 17.558], [9.469, 7.882, 23.181], [10.369, 1.582, 17.567], [3.416, 7.824, 17.812], [7.891, 5.668, 19.98], [0.422, 2.716, 19.935], [8.559, 8.546, 18.951], [9.665, 1.269, 19.457], [4.219, 10.473, 22.088], [2.37, 10.216, 17.65], [9.472, 6.634, 21.594], [7.386, 4.977, 18.244], [7.721, 10.475, 22.091], [5.971, 4.109, 21.793], [7.721, 1.341, 23.565], [2.47, 2.636, 23.189], [0.719, 10.473, 22.089], [9.473, 4.105, 21.789], [7.723, 5.221, 22.07], [0.723, 1.34, 23.565], [4.218, 9.025, 23.609], [5.402, 0.661, 16.108], [4.221, 1.339, 23.564], [2.143, 2.985, 18.01], [5.3, 4.968, 18.42], [3.678, 4.863, 16.417], [9.294, 6.003, 17.799], [5.971, 9.363, 21.801], [7.723, 3.784, 23.603], [5.97, 1.39, 21.606], [5.969, 7.881, 23.18], [0.879, 10.101, 15.501], [7.456, 8.755, 17.381], [0.995, 7.359, 16.038], [4.219, 5.22, 22.072], [2.468, 9.359, 21.798], [7.721, 0.629, 19.862], [9.47, 1.386, 21.608], [0.472, 5.324, 19.797], [7.718, 6.586, 23.543], [8.682, 3.392, 18.568], [1.56, 1.386, 16.612], [0.788, 10.543, 19.942], [4.283, 2.522, 19.627], [4.219, 3.782, 23.605], [4.236, 3.325, 17.78], [2.415, 8.71, 16.191], [4.709, 6.443, 16.992], [3.859, 7.652, 15.205], [9.308, 6.919, 13.257], [1.412, 2.547, 15.042], [0.282, 4.518, 16.308], [6.921, 4.397, 16.231], [7.594, 5.961, 12.751], [1.458, 4.666, 12.234], [2.985, 3.662, 15.083], [10.36, 3.586, 14.499], [3.596, 10.299, 15.184], [2.352, 2.498, 20.029], [9.858, 8.687, 13.713], [10.136, 6.178, 16.15], [3.286, 0.514, 13.504], [3.082, 4.185, 13.119], [4.36, 1.923, 13.15], [6.049, 9.092, 15.485], [8.922, 9.204, 16.14], [8.772, 6.028, 14.973], [7.124, 4.907, 14.582]]}, "run_times": ["melt and quench of 2 cells with the learned potential PET-MAD, 64 runs (164 atoms): 3,174 to 5,339 s each on 4 vCPUs (AMD EPYC, Intel Xeon).", "r²SCAN relaxation, 128 runs (164 atoms): 105 to 850 s each on 16 vCPUs (AMD EPYC, Intel Xeon).", "HSE06 single point, 4 runs (164 atoms): 424 to 1,184 s each on 16 vCPUs (AMD EPYC, Intel Xeon)."]}